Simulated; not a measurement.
{"formula": "Co5Pt", "space_group": "Cm", "property": "orbital make-up of the electronic states", "method": {"name": "r²SCAN, with Löwdin's projections of the states", "program": "our DFT code", "known_error": "In our tests on 61 crystals, our DFT code and VASP agreed within 0.05 eV on a centre and 1 point on a share nine times in ten, but another choice of orbitals often changes a share by 10 to 60% of itself, and typically moves a centre by 0.1 eV, or by 0.3 for an early metal's d and 0.7 for a metal's p."}, "notes": ["Our DFT code projects the states on free atoms' orbitals, made orthogonal by Löwdin's method, and our own script averages over energy, so counts and shares are approximate.", "A shell's centre is the mean energy of the middle 80% of its filled states, over all its element's atoms, and its marks are the means around their 10% and 90% points. Its count includes its share of the bonds, so a formally empty shell has one too.", "Energies are from the Fermi level, and states are counted down to −12 eV. A shell may have gaps between its marks, so its centre is a mean and needn't be a level. Weight in a distant band can pull a mark far out, and the centre too.", "Densities of states are of both spins, and are converged to about 5%, except beside narrow peaks and in dips. Those at the Fermi level are averaged over about 0.1 eV, so beside a steep edge they take in its tail.", "The rest of the states lies in shells that aren't named, such as most elements' outer s, or in no orbital, as between the atoms. Most metals' empty p shells aren't projected on, so their neighbours' counts and shares take in part of that weight.", "These states are calculated without spin–orbit coupling, which would split Pt 5d.", "The remaining notes are on the crystal's structure and ground state.", "r²SCAN puts the magnetic metals Cr, Fe and Co too low in energy beside many of their compounds, so one that has been made can seem unstable, most of all where that element is among its competing phases.", "r²SCAN can give a metal moments that are too large, or that the real one lacks, and can choose the wrong order."], "caution": "The crystal's structure or ground state is in some doubt; see the notes after the results.", "structure": {"cell": {"a": 9.284, "b": 2.608, "c": 5.965, "beta": 105.33}, "sites": [["Co", "2a", 0, 0, 0], ["Co", "2a", 0.0505, 0, 0.5781], ["Co", "2a", 0.3425, 0, 0.6477], ["Co", "2a", 0.3896, 0, 0.2693], ["Co", "2a", 0.6693, 0, 0.3303], ["Pt", "2a", 0.718, 0, 0.9218]], "relaxed_in": "r²SCAN", "starting_structure": "a calculated one from the Alexandria database"}, "values": {"filled_shells": {"Co 3d": {"electrons_per_atom": 7.7, "centre_eV": -2.74, "lower_mark_eV": -5.0, "upper_mark_eV": -0.8}, "Pt 5d": {"electrons_per_atom": 9.0, "centre_eV": -4.36, "lower_mark_eV": -6.5, "upper_mark_eV": -1.4}}, "states_at_the_fermi_level_per_eV_per_atom": 0.77, "mean_states_per_eV_per_atom_in_ranges_from_the_fermi_level": {"−1.5 to 0 eV": 1.16, "−0.3 to 0 eV": 0.83, "0 to 0.3 eV": 0.8, "0 to 1.5 eV": 1.14}, "shares_at_the_fermi_level_percent": {"Co 3d": 80, "Pt 5d": 6, "the rest": 13}, "states_at_the_fermi_level_per_eV_per_atom_of_its_element": {"Co 3d": 0.74, "Pt 5d": 0.29}}, "ground_state": {"method": "r²SCAN", "program": "our DFT code", "energy_above_hull_meV_per_atom": 66, "magnetic_order": "ferromagnetic"}, "notes_on_the_results": {"notes": ["Within 1.5 eV of the Fermi level the density of states, per eV and atom and averaged over about 0.1 eV, is highest (2.01) at +1.20 eV. It stays above half of that from +0.73 to +1.38 eV. Within 1.5 eV of the Fermi level it is lowest (0.48) at the upper end of that range.", "The remaining notes are on the crystal's structure and ground state.", "The search of magnetic orders also led to another form, with space group Cm and 11.80 Å³ per atom, which is 11 meV per atom lower.", "Another structure of this formula, one from Alexandria in space group P-62m, lies 20 meV per atom below the crystal."]}, "run_times": {"this_property": ["Our DFT code, r²SCAN single point with density of states (6 atoms, 1,176 k-points, 8,112-point k-mesh for the density of states, spin-polarised): 2.7 min on 16 vCPUs (AMD EPYC)."]}}